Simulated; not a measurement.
{"formula": "Ca3SnS4", "space_group": "P4/mmm", "property": "spin–orbit splittings at the band edges", "method": {"name": "r²SCAN with spin–orbit coupling", "program": "dft", "known_error": "In our tests on 11 semiconductors with no atom heavier than tellurium, r²SCAN's split-off energies were typically 5% under the measured ones (in Carrier and Wei, arXiv:cond-mat/0403409), while its gaps are usually too narrow, and its spin splittings have had only one test against measurement (Sakano et al., arXiv:1205.3005)."}, "notes": ["The bands, and so the gap, were made self-consistent with spin–orbit coupling, with no atom moved.", "The crystal has an inversion, which with time reversal keeps every level twofold, so no band's spins are split."], "structure": {"cell": {"a": 4.05, "c": 11.494}, "sites": [["Ca", "1a", 0, 0, 0], ["Ca", "2h", 0.5, 0.5, 0.2491], ["Sn", "1b", 0, 0, 0.5], ["S", "1c", 0.5, 0.5, 0], ["S", "1d", 0.5, 0.5, 0.5], ["S", "2g", 0, 0, 0.2468]], "relaxed_in": "r²SCAN", "starting_structure": "a calculated one from the Alexandria database"}, "values": {"r²SCAN_gap_without_the_coupling_eV": 0.55, "r²SCAN_gap_with_the_coupling_eV": 0.5, "valence_top_at": "R", "conduction_bottom_at": "X", "valence_spin_splitting_meV": 0, "valence_spin_splitting_coefficient_α_eV_Å": 0, "conduction_spin_splitting_meV": 0, "conduction_spin_splitting_coefficient_α_eV_Å": 0}, "ground_state": {"method": "r²SCAN", "program": "dft", "energy_above_hull_meV_per_atom": 34, "magnetic_order": "none"}, "notes_on_the_results": {"notes": ["Without the coupling, neither edge is a threefold level that lies clear of the other bands, so no split-off energy is given.", "The remaining notes are on the crystal's structure and ground state.", "At its size, the gap in r²SCAN is typically 20 to 40% too narrow, by our tests, and can be under half the real one."]}, "run_times": {"this_property": ["r²SCAN+SOC single point with band energies (8 atoms, 50 k-points, with a search for the band edges over many further k-points): 11 s on 16 vCPUs (AMD EPYC)."]}}